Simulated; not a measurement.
{"formula": "ZnSc3N2", "space_group": "P6_3/mmc", "property": "plasma frequency and Fermi velocity", "method": {"name": "r²SCAN", "program": "The DFT code and BoltzTraP2 26.3.1", "known_error": "In our tests on 28 metals, its plasma frequencies missed the measured ones by 13% in the median and were mostly too high, most of all in the magnets Fe and FeSn, at 1.7 and 2.6 times the measured."}, "notes": ["BoltzTraP2 interpolated the bands from 644 irreducible k-points. The sums over the Fermi surface are at 300 K, without spin–orbit coupling. The plasma frequency is Drude's, unscreened. All electrons are taken to have one mean free path λ, which isn't calculated. Correlations that make electrons heavier are left out.", "These are the figures of the magnetic order that is given, and can change much with that order."], "caution": "The crystal's structure or ground state is in some doubt; see the notes after the results.", "structure": {"cell": {"a": 3.192, "c": 19.443}, "sites": [["Zn", "2b", 0, 0, 0.25], ["Sc", "2a", 0, 0, 0], ["Sc", "4f", "1/3", "2/3", 0.1299], ["N", "4f", "1/3", "2/3", 0.5684]], "relaxed_in": "r²SCAN", "starting_structure": "a calculated one from the Open Quantum Materials Database"}, "values": {"plasma_frequency_eV": 3.0, "rms_fermi_velocity_1e5_m_per_s": 3.1, "resistivity_times_mean_free_path_1e-16_ohm_m2": 20.1, "lowest_plasma_frequency_eV": 1.41, "highest_plasma_frequency_eV": 3.54, "resistivity_times_mean_free_path_along_best_axis_1e-16_ohm_m2": 15.0, "resistivity_times_mean_free_path_along_worst_axis_1e-16_ohm_m2": 62.7, "spin_polarisation_of_current_percent": 18}, "ground_state": {"method": "r²SCAN", "program": "dft", "energy_above_hull_meV_per_atom": 97, "magnetic_order": "ferromagnetic", "kind_of_order_is_decided_in_this_method": false}, "notes_on_the_results": {"notes": ["The plasma frequency is 3.54 eV in the ab plane and 1.41 along c, with a root mean square of 3.00.", "The resistivity times λ is 15.0 × 10⁻¹⁶ Ω m² in the ab plane and 62.7 along c, with a harmonic mean of 20.1.", "The mean plasma frequency is 2.31 eV for the majority spin and 1.92 eV for the minority spin, which add in squares. In these sums the two spins have 0.18 and 0.34 states per eV and atom, with root-mean-square velocities of 4.06 and 2.45 × 10⁵ m/s. With one relaxation time, the current's spin polarisation is 18%, in favour of the majority spin.", "The remaining notes are on the crystal's structure and ground state.", "DFT often gives a metal weak moments that the real one lacks, so this one's may not be real."]}, "run_times": {"this_property": ["r²SCAN single point with band energies, 7 runs (12 atoms, 768 k-points, spin-polarised): from 19 s (bands at 54 k-points) to 40 s (bands at 644 k-points) on 16 vCPUs (AMD EPYC), summing to 3.4 min.", "BoltzTraP2, band interpolation and Boltzmann transport, 4 runs (12 atoms, 12 bands): from 6 s (255 irreducible k-points) to 10 s (644 irreducible k-points) on 4 vCPUs (AMD EPYC), summing to 31 s.", "Together these used 56 vCPU-minutes."]}}